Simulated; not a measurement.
{"formula": "V3O5F", "space_group": "C2/m", "property": "magnetic ground state among collinear orders", "method": {"name": "r²SCAN+U (U = 1 eV on V)", "program": "dft", "known_error": "On oxides and halides with a U in our tests, it told rightly whether a magnet has a net moment or is an antiferromagnet in 158 of 184, missed measured ordered moments by 0.3 μB on average, and gave an order to 10 of 11 that really have none. Its competing phases and elements may have used any of our builds. Put on one zero, their energies agreed within 0.13 meV per atom in nine of ten, but about one magnetic run in fifty ended in another state."}, "notes": ["The moments are spins alone, and a site's is that within a sphere whose radius is about 0.4 of its atom's shortest bond.", "A label such as V1 counts that element's sites, in the structure's order.", "The polarisation is averaged over about 0.1 eV."], "caution": "Some of these results are doubtful; see the notes after them.", "structure": {"cell": {"a": 8.833, "b": 6.277, "c": 7.16, "beta": 112.73}, "sites": [["V", "2a", 0, 0, 0], ["V", "2c", 0, 0, 0.5], ["V", "4i", 0.3269, 0, 0.342], ["V", "4i", 0.3469, 0, 0.8133], ["O", "4g", 0, 0.3047, 0], ["O", "4i", 0.0998, 0, 0.3034], ["O", "4i", 0.4349, 0, 0.6305], ["O", "8j", 0.1685, 0.1993, 0.6728], ["F", "4i", 0.2364, 0, 0.0335]], "relaxed_in": "r²SCAN+U (U = 1 eV on V)", "starting_structure": "a calculated one from the Materials Project"}, "values": {"magnetic_order": "ferromagnetic", "kind_of_order_is_decided_in_this_method": true, "net_moment_μB_per_formula_unit": 4.0, "magnetisation_T": 0.51, "site_moments_μB": {"V1": 1.42, "V2": 0.98, "V3": 1.15, "V4": 0.95, "O1": -0.08, "O2": -0.07, "O3": -0.09, "O4": -0.07}, "spin_polarisation_at_fermi_level_percent": 100, "whole_band_gap_of_the_insulating_spin_eV": 3.0, "list_of_orders": [{"order": "parallel spins", "energy_meV_per_magnetic_atom": 0}, {"order": "spins opposed in none of the V1–V3 pairs at 2.98 Å, all of the V2–V4 pairs at 3.02 Å, none of the V3–V4 pairs at 3.47 Å, all of the V2–V3 pairs at 3.48 Å and all of the V1–V2 pairs at 3.58 Å", "energy_meV_per_magnetic_atom": 22}, {"order": "spins opposed in all of the V1–V3 pairs at 2.98 Å, none of the V2–V4 pairs at 3.02 Å, none of the V3–V4 pairs at 3.47 Å, none of the V2–V3 pairs at 3.48 Å and all of the V1–V2 pairs at 3.58 Å", "energy_meV_per_magnetic_atom": 24}]}, "ground_state": {"method": "r²SCAN+U", "program": "dft", "energy_above_hull_meV_per_atom": 21}, "notes_on_the_results": {"notes": ["By their coarse meshes of k-points, the list's energies can be several meV off.", "The crystal lies 21 meV per atom above another structure of this formula, one from the Materials Project in space group Pmn2_1.", "This is the lowest state found from 28 collinear starts. The list's distances and energies, per V, are from rougher runs with fewer k-points, on the structure relaxed from parallel spins. With the two compared states relaxed and with the full k-points, the best other state (spins opposed in all of the V1–V3 pairs at 2.98 Å, none of V2–V4 at 3.02 Å, none of V3–V4 at 3.47 Å, none of V2–V3 at 3.48 Å and all of V1–V2 at 3.58 Å) lies 17.3 meV per V higher. The list leaves out further states, from +26 up.", "The electrons with a U may settle in several states, and this is the lowest that a search found in this cell.", "It is a half-metal, with its gap in the minority spin.", "The crystal comes out as a metal with its U, which suits insulators: a U favours moments, and an order of charges or orbitals that would open a gap can be missed."]}}